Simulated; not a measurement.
{"formula": "V12RuGe3", "space_group": "Pmmm", "property": "Bader charges", "method": {"name": "r²SCAN, with Bader's analysis of the density", "program": "our DFT code", "known_error": "In our tests on over 100 crystals, our DFT code's and VASP's mean charges of an element differed by 0.01 e in the median, and by about 0.3 e at most, in perchlorates, where our DFT code's match a calculation with all the electrons."}, "notes": ["Sites are numbered by element in the order of the structure's list, and are given only where an element's atoms differ by 0.05 e or more.", "A Bader charge is not an oxidation state: in a salt it's usually smaller, and in an alloy it also counts how the atoms share the space.", "Our own script averages the atoms' charges, and gives any maximum of the density on a bond between two like atoms of a non-metal or metalloid to those atoms.", "Electrons between the atoms, as in an electride, count as an atom's unless the density has a maximum there."], "structure": {"cell": {"a": 4.738, "b": 4.734, "c": 9.468}, "sites": [["V", "2m", 0, 0.2522, 0], ["V", "2n", 0, 0.2473, 0.5], ["V", "2s", 0.5, 0, 0.1189], ["V", "2s", 0.5, 0, 0.3704], ["V", "4x", 0.253, 0.5, 0.2486], ["Ru", "1f", 0.5, 0.5, 0], ["Ge", "1h", 0.5, 0.5, 0.5], ["Ge", "2q", 0, 0, 0.2513]], "relaxed_in": "r²SCAN", "starting_structure": "a calculated one from the Alexandria database"}, "values": {"mean_charges_e": {"V": 0.51, "Ru": -1.97, "Ge": -1.4}, "charges_of_unlike_sites_e": {"V1": 0.55, "V2": 0.49, "V3": 0.56, "V4": 0.46, "V5": 0.51}, "mean_basin_volumes_Å3": {"V": 11.4, "Ru": 20.2, "Ge": 18.3}}, "ground_state": {"method": "r²SCAN", "program": "our DFT code", "energy_above_hull_meV_per_atom": 10, "magnetic_order": "none"}, "run_times": {"this_property": ["Our DFT code, r²SCAN single point with Bader charges (16 atoms, 448 k-points): 26 s on 16 vCPUs (AMD EPYC)."]}}